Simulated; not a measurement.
{"formula": "AgNb3O8", "space_group": "Ibam", "property": "point defect", "of": {"defect": "Cl on O's site", "site": ["O", "8j", 0.0125, 0.1682, 0]}, "method": {"name": "r²SCAN supercell at one k-point, searched from several starting structures in PBEsol, relaxed in VASP, given its energies by single points in our DFT code, corrected for its size, and set against HSE06's band edges", "program": "VASP 6.6.1 for the supercells' structures, with our DFT code for their energies, our DFT code for the band edges and the permittivity, and pydefect 0.10.1 for the correction", "known_error": "Twenty donors' levels were 0.15 eV from measured ones on average, but the seven deeper than 0.1 eV were 0.4 off and the worst 1.4; formation energies were 0.5 eV off for Schottky and Frenkel pairs, nearly all in halides, and a like calculation of neutral oxygen vacancies was 0.8 eV off. All those tests but the oxygen vacancies' had VASP's energies for the supercells, and not our DFT code's. The cells weren't relaxed again in our DFT code, which would usually change the energies only slightly."}, "notes": ["Only the nearest neighbours are listed, so longer bonds may be left out. In such a compound of Nb, HSE06's gap may be too wide as well as too narrow, and the levels' depths err with it. The edges' error also passes into the formation energies of charged states, and of those with a shallow or localised carrier.", "The remaining notes are on the crystal's structure and ground state.", "The measured crystal that matches it was made under high pressure, and may be only metastable at normal pressure.", "A real form can lie above another if it is made at high pressure or temperature. DFT can also misrank two forms, as r²SCAN puts rutile above anatase, and hcp Co above bcc.", "r²SCAN puts Cu's and Ag's filled d levels too high, so such a compound's gap is typically 0.8 to 1.5 eV too narrow, and can close."], "caution": "Some of these results are doubtful; see the notes after them.", "structure": {"cell": {"a": 7.399, "b": 10.355, "c": 7.049}, "sites": [["Ag", "4a", 0, 0, 0.25], ["Nb", "4b", 0.5, 0, 0.25], ["Nb", "8j", 0.245, 0.2338, 0], ["O", "8j", 0.0125, 0.1682, 0], ["O", "8j", 0.1094, 0.5746, 0], ["O", "16k", 0.1925, 0.3581, 0.1994]], "relaxed_in": "r²SCAN", "starting_structure": "a measured one from the Crystallography Open Database"}, "values": {"host_band_gap_eV": 3.04, "stable_charges": [1, 0], "further_charges_may_be_stable": true, "transition_levels": [{"charges": "+1/0", "above_valence_band_eV": null, "below_conduction_band_eV": null}], "formation_energy_with_fermi_level_at_valence_band_top_eV": {"+1": 0.2, "0": null}, "formation_energy_with_fermi_level_in_mid_gap_eV": 1.72, "growth_for_these_energies": {"chemical_potentials_from_elements_at_0_K_eV": {"Cl": -1.28, "O": -0.73}, "in_equilibrium_with": ["the phases into which the crystal would decompose, in its place", "elemental Ag", "solid Nb₂O₅ from the Materials Project", "solid AgCl from the Materials Project"]}, "unpaired_electrons": {"+1": 0, "0": 1}}, "ground_state": {"method": "r²SCAN", "program": "our DFT code", "energy_above_hull_meV_per_atom": 9, "magnetic_order": "none"}, "notes_on_the_results": {"notes": ["Charges from +1 to −1 were calculated, in a supercell of 96 atoms whose images lie 10.2 Å apart. There, at one k-point, VASP relaxed ten defect structures with PBEsol, and then, with r²SCAN, the best at each charge that the defect held. A relaxation stops, often at its first step in the second functional, once it is predicted to gain under 4 meV more in the first or 8 meV in the second, and that gain is counted. One that runs out of steps may have up to 50 meV left. The size correction (after Kumagai and Oba) uses a static permittivity of 24 to 75 by axis. Of three sites it is on the one that is lowest at a charge of +1, by 1.33 and 2.47 eV in PBEsol. Its other charges were started only there, and on another site its levels may differ.", "Aligned by the mean electrostatic potential, HSE06's valence-band top lies 0.84 eV below r²SCAN's, and its conduction-band bottom 0.37 eV above r²SCAN's, whose gap is 1.83 eV with the supercell's settings. Unless it is said below, a deep level stays put while those edges move, so its depth changes by that edge's shift.", "The formation energies and levels are from single points in our DFT code with r²SCAN, at the same k-point, on the structures that VASP relaxed: the perfect cell's and the defect's at a charge of +1, and also as the trapped electron distorts it. The elements' energies are our DFT code's too, as the chemical potentials are. The structures, the spins, the orbitals that decide which states count and the relaxation that follows a capture are VASP's. So are r²SCAN's own gap and band edges above.", "It isn't known whether the defect can turn negative.", "At a charge of +1, it has 2 Ag at 2.48 Å, 2 Nb at 2.52 to 2.62 Å and 3 O at 2.85 to 3.00 Å, where O had 2 Nb at 1.85 to 2.22 Å, 2 Ag at 2.48 Å and 3 O at 2.77 to 2.96 Å, and lies 0.5 Å off the site. At a charge of 0 the defect has the localised electron. 32% of its orbital is on one Nb, with 28% in all on two more Nb nearby. The first Nb's 7 bonds to O, of 1.93 to 2.40 Å, change by between −0.03 and +0.03 Å.", "By these energies the crystal can't form from O₂ at 1000 K and 1 bar (−1.10 eV for O), so, of the growths that its competing phases allow, the one that needs the least of that gas is taken, whether or not it is the best. These energies put the crystal 8 meV per atom above its competing phases, which is within the functional's error, so the chemical potentials are those at which those phases coexist.", "The following capture's numbers are only for information, and aren't settled, since the energy of one of its two charges isn't. At a charge of 0 the defect can capture a hole from the valence-band top, which frees 2.69 eV. The atoms then move, by 1.2 amu^½ Å in mass-weighted distance, and give 0.35 eV to phonons, so the emission peaks at 2.33 eV. Of that relaxation, 0.24 eV is the correction for the cell's size, mostly for the ions' polarisation beyond it. The motion and its forces are only those within the cell. By the forces that set off that motion, the phonons' mean energy is 75 meV, and so the Huang–Rhys factor is 4.7. That makes the band 0.38 eV wide at half its height in the cold, and 0.40 eV at 300 K. The two states' parabolas cross 3.9 eV up, which is the classical barrier to capture without light. Any error in HSE06's gap passes into these energies.", "At a charge of 0 the electron is loosely trapped. In our tests such ones came out up to 1.1 eV deeper than in HSE06, so that charge's energy and levels aren't settled.", "These numbers aren't settled, and are only for information. With the Fermi level at the valence-band top, the formation energy came out at 2.89 eV at a charge of 0. A localised carrier's energy is from an orbital of the distorted cell without it, and moves with its band edge from r²SCAN to HSE06. Counted from the valence-band top, the runs put the level (+1/0) at 2.69 eV.", "The remaining notes are on the crystal's structure and ground state.", "The crystal lies 9 meV per atom above another structure of this formula, one built by analogy with a form of AgTa₃O₈, in space group P2_1/c."]}, "run_times": {"this_property": ["Our DFT code, r²SCAN single point, 4 runs: from 9 s (24 atoms, 45 k-points) to 1.7 min (96 atoms, 1 k-point, charged cell) on 4 vCPUs (Intel Xeon), summing to 4.5 min.", "Our DFT code, HSE06 single point with band energies (24 atoms, 45 k-points, bands at 2 k-points): 2.2 min on 16 vCPUs (Intel Xeon).", "Our DFT code, r²SCAN single point with band energies, 2 runs (24 atoms, 4×4×4 k-mesh): 19 s (bands at 4 k-points) and 42 s (bands at 14 k-points) on 4 vCPUs (Intel Xeon).", "Our DFT code, r²SCAN DFPT Γ-point phonons, permittivity and Born charges with their ground state (24 atoms, 72 k-points, 192-point k-mesh for the field's response in a reduced basis): 39 min on 16 vCPUs (Intel Xeon).", "pydefect, finite-size charge corrections, 14 runs: 2 to 5 s each on 4 vCPUs (AMD EPYC), summing to 47 s.", "Its runs, timed or not, include those on the perfect crystal, and any on an element, but not those behind its hull of competing phases."]}}